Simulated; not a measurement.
{"material": "amorphous Sb₄₀Ge₂₄Se₃₆", "family": "infrared chalcogenide glasses", "design": {"base": "Ge", "second": "Se", "second_percent": 36, "third": "Sb", "third_percent": 40, "fourth": null, "fourth_percent": 0}, "nominal_atomic_percent": {"Ge": 24.0, "Sb": 40.0, "Se": 36.0}, "method": "One cell of this glass, which learned potentials quenched from the melt and DFT then relaxed. One cell's values scatter about the glass's. The melts were cooled under a load, which was chosen to bring six trial glasses near their measured densities. So fast a quench leaves more disorder than a real glass has, and the composition may really crystallise or unmix. VASP then calculated the cells in r²SCAN+rVV10 at one k-point, without spin. A learned potential proposes how the ions follow a strain or a field, and directions in which it slides are pinned. That can leave one cell's modulus a fifth too high. The moduli are Voigt's averages, an upper bound. Neighbours are counted within 0.4 Å of the sum of their covalent radii but not across four-membered rings, and their means are over the atoms. The mean bond length averages each kind of bond's median. The formation energy is from the elements' crystals and molecules, with no correction. The electrons' responses are plain r²SCAN's. The spectrum is of independent electrons on a finer mesh, with the empty bands raised by HSE06's shift. Tauc's line is fitted where α is 100,000 to 400,000 per cm. The index is at 1550 nm, from that spectrum alone. The index leaves out the defects' absorption, below the Tauc gap or under 0.25 eV in r²SCAN. A nearly gapless cell's index can be a fifth from the others'.", "check_against_measurements": {"summary": "Against measurements on chalcogenide films and glasses, this method's mean error, and its root-mean-square error in a change, were: density 3% low and 4% (32 cases, and 1 with no value); Young's modulus 14% low and 20% (32 cases); index 7% high and 11% (18 cases); dielectric constant κ 4% high and 24% (8 cases, and 2 with no value); Tauc gap 22% low and 29% (27 cases). Over amorphous materials of all sorts, they were 1% high and 2% for 50 bond lengths, and 1% high and 13% for 53 coordination numbers. Between like materials the Tauc gap did no better than predicting no change. There were too few cases to judge dielectric constant κ. No formation energy or thermal conductivity was compared.", "properties": {"density": {"bar": "met", "least_change_taken_as_resolved": "10%"}, "Young's modulus": {"bar": "missed, with an error in a change of 20%, against a bar of 13% and 44% for predicting no change", "least_change_taken_as_resolved": "22%"}, "refractive index": {"bar": "missed, with an error in a change of 11%, against a bar of 3.5% and 22% for predicting no change", "least_change_taken_as_resolved": "13%"}, "mean bond length": {"bar": "missed, with an error in a change of 2.7% among films, against a bar of 2% and 22% for predicting no change", "least_change_taken_as_resolved": "4%"}, "mean coordination number": {"bar": "missed, with an error in a change of 13% (15% among films), against a bar of 10% and 69% for predicting no change", "least_change_taken_as_resolved": "17%"}}, "failed": {"Tauc gap, between like materials": "an error in a change of 29%, against a bar of 9% and 24% for predicting no change"}}, "atoms_in_the_cell": {"Ge": 24, "Sb": 40, "Se": 36}, "density_g_per_cm3": 5.271, "youngs_modulus_gpa": 24.768, "mean_coordination": 2.98, "mean_bond_length_angstrom": 2.64, "formation_energy_ev_per_atom": -0.029, "static_dielectric_constant": 25.507, "refractive_index": 4.609, "tauc_gap_ev": 0.404, "bulk_modulus_gpa": 18.525, "shear_modulus_gpa": 9.696, "electronic_dielectric_constant": 16.581, "hse06_gap_between_levels_at_gamma_ev": 0.56, "failures": [], "structure_from_the_learned_potential": {"cubic_cell_side_angstrom": 14.189, "positions_angstrom": {"Ge": [[9.025, 9.715, 11.888], [4.257, 3.085, 10.397], [4.34, 9.323, 3.28], [3.837, 2.845, 6.283], [2.643, 9.948, 6.804], [1.585, 13.208, 13.796], [2.781, 13.362, 8.536], [6.386, 11.316, 0.928], [10.908, 6.806, 0.7], [8.638, 2.672, 10.773], [5.223, 4.508, 5.054], [3.47, 8.35, 1.107], [4.883, 7.544, 6.255], [6.886, 7.293, 14.186], [12.3, 6.791, 8.075], [7.836, 2.13, 5.216], [6.32, 0.659, 3.681], [11.108, 8.548, 4.051], [12.486, 5.597, 2.215], [10.378, 4.315, 10.023], [5.021, 2.066, 8.272], [4.36, 5.003, 13.474], [10.243, 13.419, 5.677], [13.072, 9.143, 13.168]], "Sb": [[7.896, 4.788, 4.628], [6.236, 3.54, 12.112], [13.432, 10.594, 8.172], [5.084, 6.109, 1.537], [8.816, 5.434, 13.912], [10.15, 5.237, 7.53], [5.891, 2.698, 1.821], [3.102, 6.16, 4.805], [14.075, 11.629, 10.953], [11.173, 1.221, 8.508], [0.452, 1.223, 5.733], [13.886, 7.266, 5.947], [9.628, 6.644, 11.134], [7.547, 2.649, 7.878], [2.116, 3.86, 2.78], [8.692, 7.582, 8.484], [6.988, 6.061, 10.214], [1.914, 4.615, 6.954], [10.681, 9.408, 1.5], [6.481, 1.118, 13.679], [2.1, 1.807, 11.311], [10.104, 1.018, 1.96], [3.622, 13.616, 12.121], [8.471, 11.053, 4.192], [2.398, 12.311, 3.113], [0.646, 5.211, 13.346], [12.941, 3.597, 10.313], [12.425, 3.568, 13.194], [13.603, 0.836, 13.393], [0.853, 6.265, 1.846], [6.013, 8.22, 11.783], [1.887, 10.701, 0.706], [3.335, 6.848, 11.867], [8.52, 0.327, 9.343], [6.764, 12.003, 10.631], [0.303, 1.766, 1.847], [9.293, 1.804, 13.31], [8.5, 3.703, 2.078], [10.22, 13.586, 12.116], [11.722, 13.212, 0.397]], "Se": [[7.997, 13.676, 2.297], [12.191, 3.23, 2.342], [11.644, 8.93, 9.007], [2.234, 9.423, 4.514], [10.903, 12.023, 3.87], [4.759, 9.492, 7.717], [2.676, 11.826, 10.367], [11.986, 13.233, 7.266], [4.425, 10.272, 13.893], [13.638, 0.073, 3.629], [11.494, 10.642, 12.221], [12.357, 6.888, 12.944], [2.778, 0.177, 1.425], [3.444, 5.266, 9.781], [11.613, 6.178, 4.403], [9.271, 8.867, 5.47], [1.343, 0.98, 8.871], [7.925, 11.82, 12.963], [7.602, 9.121, 1.403], [8.732, 10.654, 9.63], [2.96, 1.021, 5.024], [2.621, 3.386, 13.983], [1.131, 8.609, 8.085], [10.22, 1.572, 5.199], [5.062, 13.861, 8.271], [1.89, 12.204, 6.676], [6.174, 8.264, 4.396], [13.024, 9.566, 5.079], [4.938, 11.655, 3.423], [12.32, 0.401, 10.745], [8.121, 12.595, 6.299], [0.313, 3.775, 4.964], [5.955, 5.6, 7.163], [13.779, 6.021, 9.786], [13.411, 9.544, 1.299], [0.798, 9.323, 11.831]]}}, "structure_relaxed_by_dft": {"cubic_cell_side_angstrom": 14.388, "positions_angstrom": {"Ge": [[9.243, 9.882, 12.091], [4.35, 3.229, 10.595], [4.394, 9.308, 3.37], [4.011, 2.913, 6.314], [2.852, 10.255, 6.976], [1.864, 13.682, 14.156], [2.74, 13.646, 8.702], [6.054, 11.606, 0.699], [11.046, 6.879, 0.859], [8.535, 2.806, 10.645], [5.435, 4.612, 5.13], [3.278, 8.31, 1.311], [4.655, 7.697, 6.44], [6.886, 7.648, 14.316], [12.569, 6.836, 8.258], [8.048, 2.121, 5.186], [6.461, 0.59, 3.735], [11.351, 8.58, 4.311], [12.58, 5.552, 2.34], [10.542, 4.269, 10.207], [5.042, 2.191, 8.43], [4.358, 5.104, 13.721], [10.409, 13.575, 5.739], [13.187, 9.318, 13.468]], "Sb": [[8.08, 4.81, 4.675], [6.238, 3.68, 12.443], [13.669, 10.653, 8.404], [5.204, 6.335, 1.521], [8.841, 5.752, 14.184], [10.454, 5.211, 7.716], [5.964, 2.689, 1.988], [3.266, 6.019, 4.492], [14.232, 11.803, 11.166], [11.353, 1.04, 8.632], [0.619, 1.121, 5.712], [14.248, 7.429, 6.188], [9.762, 6.662, 11.288], [7.612, 2.578, 7.909], [2.197, 3.82, 2.813], [8.861, 7.502, 8.541], [7.137, 6.056, 10.363], [2.051, 4.688, 6.79], [10.943, 9.398, 1.783], [6.407, 1.164, 13.953], [2.165, 1.94, 11.448], [10.034, 0.818, 1.737], [3.729, 13.951, 12.226], [8.635, 11.169, 4.202], [2.685, 12.609, 3.039], [0.589, 5.238, 13.526], [13.127, 3.591, 10.493], [12.564, 3.642, 13.353], [13.781, 0.836, 13.651], [0.737, 6.171, 1.866], [6.016, 8.293, 11.815], [1.903, 11.113, 0.621], [3.394, 6.952, 12.032], [8.668, 0.286, 9.366], [7.124, 12.146, 10.383], [14.32, 2.0, 1.876], [9.214, 1.764, 13.497], [8.586, 3.831, 2.056], [10.319, 13.778, 12.219], [11.796, 13.348, 0.298]], "Se": [[7.956, 13.631, 2.209], [12.0, 3.209, 2.358], [11.932, 8.955, 9.273], [2.384, 9.6, 4.738], [11.034, 12.224, 3.889], [4.95, 9.978, 7.894], [2.624, 12.14, 10.596], [12.176, 13.313, 7.301], [4.181, 10.134, 14.102], [13.99, 0.049, 3.543], [11.676, 10.795, 12.352], [12.475, 7.052, 13.27], [3.254, 0.296, 1.542], [3.49, 5.397, 9.954], [11.894, 6.224, 4.588], [9.462, 9.007, 5.633], [1.362, 1.129, 8.985], [7.981, 12.054, 12.818], [7.598, 9.604, 1.122], [9.125, 10.706, 9.72], [3.15, 1.061, 5.062], [2.592, 3.465, 14.119], [1.275, 8.806, 8.224], [10.427, 1.558, 5.455], [5.029, 14.17, 8.435], [1.832, 12.428, 6.88], [6.186, 8.339, 4.6], [13.239, 9.668, 5.307], [5.138, 11.619, 3.197], [12.494, 0.252, 10.825], [8.272, 12.733, 6.312], [0.345, 3.664, 5.021], [5.848, 5.63, 7.288], [14.027, 6.003, 9.979], [13.51, 9.721, 1.422], [0.759, 9.521, 12.164]]}}, "run_times": ["melt and quench on a learned NEP in LAMMPS, and an anneal on PET-MAD-S 1.6, 6 runs (100 atoms): 904 to 1,227 s each on 4 vCPUs (AMD EPYC).", "r²SCAN+rVV10 relaxation in VASP, 6 runs (100 atoms): 473 to 1,339 s each on 16 vCPUs (AMD EPYC).", "r²SCAN response to a field in VASP, 4 runs (100 atoms): 1,462 to 3,258 s each on 16 vCPUs (AMD EPYC, Intel Xeon).", "r²SCAN+rVV10 elastic constants in VASP, 6 runs (100 atoms): 624 to 1,085 s each on 16 vCPUs (AMD EPYC, Intel Xeon).", "HSE06 levels in VASP, 4 runs (100 atoms): 175 to 223 s each on 16 vCPUs (AMD EPYC, Intel Xeon).", "r²SCAN optical spectrum in VASP, 4 runs (100 atoms): 377 to 612 s each on 16 vCPUs (AMD EPYC).", "r²SCAN+rVV10 force constants in VASP, 3 runs (100 atoms): 363 to 446 s each on 16 vCPUs (AMD EPYC, Intel Xeon)."]}